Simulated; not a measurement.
{"material": "amorphous Sb₂₇Ga₉Ge₅Te₅₉", "family": "selector and phase-change alloys", "design": {"base": "Te", "second": "Ga", "second_percent": 9, "third": "Ge", "third_percent": 5, "fourth": "Sb", "fourth_percent": 27}, "nominal_atomic_percent": {"Ga": 9.0, "Ge": 5.0, "Sb": 27.0, "Te": 59.0}, "method": "One cell of this glass, which learned potentials quenched from the melt and DFT then relaxed. One cell's values scatter about the glass's. The melts were cooled under a load, which was chosen to bring six trial glasses near their measured densities. So fast a quench leaves more disorder than a real glass has, and the composition may really crystallise or unmix. VASP then calculated the cells in r²SCAN+rVV10 at one k-point, without spin. A cell counts as relaxed if no force is over 0.15 eV/Å. A learned potential proposes how the ions follow a strain or a field, and directions in which it slides are pinned. That can leave one cell's modulus a fifth too high. The moduli are Voigt's averages, an upper bound. Neighbours are counted within 0.4 Å of the sum of their covalent radii but not across four-membered rings, and their means are over the atoms. The mean bond length averages each kind of bond's median. The formation energy is from the elements' crystals and molecules, whose runs had their own cutoff and k-meshes, with no correction. The electrons' responses are plain r²SCAN's. The spectrum is of independent electrons on a finer mesh, with the empty bands raised by HSE06's shift. Tauc's line is fitted where α is 100,000 to 400,000 per cm. The index is at 1550 nm, from that spectrum alone. The index leaves out the defects' absorption, below the Tauc gap or under 0.25 eV in r²SCAN. A nearly gapless cell's index can be a fifth from the others'.", "check_against_measurements": {"summary": "Against measurements on chalcogenide films and glasses, this method's mean error, and its root-mean-square error in a change, were: density 3% low and 4% (32 cases, and 1 with no value); Young's modulus 14% low and 20% (32 cases); index 7% high and 11% (18 cases); dielectric constant κ 4% high and 24% (8 cases, and 2 with no value); Tauc gap 22% low and 29% (27 cases). Over amorphous materials of all sorts, they were 1% high and 2% for 50 bond lengths, and 1% high and 13% for 53 coordination numbers. Between like materials the Tauc gap did no better than predicting no change. There were too few cases to judge dielectric constant κ. No formation energy or thermal conductivity was compared.", "properties": {"density": {"bar": "met", "least_change_taken_as_resolved": "10%"}, "Young's modulus": {"bar": "missed, with an error in a change of 20%, against a bar of 13% and 44% for predicting no change", "least_change_taken_as_resolved": "22%"}, "refractive index": {"bar": "missed, with an error in a change of 11%, against a bar of 3.5% and 22% for predicting no change", "least_change_taken_as_resolved": "13%"}, "mean bond length": {"bar": "missed, with an error in a change of 2.7% among films, against a bar of 2% and 22% for predicting no change", "least_change_taken_as_resolved": "4%"}, "mean coordination number": {"bar": "missed, with an error in a change of 13% (15% among films), against a bar of 10% and 69% for predicting no change", "least_change_taken_as_resolved": "17%"}}, "failed": {"Tauc gap, between like materials": "an error in a change of 29%, against a bar of 9% and 24% for predicting no change"}}, "atoms_in_the_cell": {"Ga": 9, "Ge": 5, "Sb": 27, "Te": 59}, "density_g_per_cm3": 5.68, "youngs_modulus_gpa": 24.163, "mean_coordination": 2.84, "mean_bond_length_angstrom": 2.821, "formation_energy_ev_per_atom": -0.058, "bulk_modulus_gpa": 18.263, "shear_modulus_gpa": 9.443, "failures": [], "structure_from_the_learned_potential": {"cubic_cell_side_angstrom": 14.955, "positions_angstrom": {"Ga": [[2.244, 0.306, 12.522], [8.355, 2.33, 7.599], [9.642, 10.155, 2.979], [11.562, 10.96, 10.157], [8.811, 9.74, 6.476], [10.388, 5.259, 6.576], [14.309, 13.325, 10.942], [12.49, 6.886, 9.601], [5.711, 13.72, 13.314]], "Ge": [[1.179, 11.216, 4.787], [8.622, 13.017, 9.819], [13.066, 2.575, 14.839], [2.335, 3.014, 2.37], [5.997, 1.787, 0.808]], "Sb": [[9.678, 0.78, 13.887], [1.198, 11.019, 13.94], [3.177, 4.068, 11.541], [8.002, 13.788, 6.55], [5.955, 4.423, 3.686], [9.827, 3.624, 2.121], [0.282, 0.515, 5.091], [2.587, 0.339, 8.789], [4.942, 8.293, 1.018], [13.996, 4.788, 3.787], [13.714, 13.268, 2.108], [4.743, 0.436, 4.349], [7.876, 8.039, 11.498], [13.432, 10.006, 7.113], [13.224, 10.382, 1.599], [5.154, 9.927, 13.589], [6.848, 6.268, 0.086], [2.642, 9.06, 12.335], [14.432, 4.629, 11.674], [2.264, 8.553, 6.735], [8.313, 10.907, 14.412], [5.288, 0.673, 9.901], [0.451, 6.885, 0.614], [6.985, 3.746, 11.374], [5.316, 11.404, 6.222], [5.846, 7.64, 7.949], [10.637, 5.133, 13.097]], "Te": [[1.288, 9.656, 1.435], [3.521, 10.006, 4.429], [3.096, 2.791, 4.974], [14.146, 10.76, 10.463], [11.07, 7.946, 3.287], [0.274, 4.469, 6.297], [2.907, 6.902, 14.141], [7.143, 10.146, 2.064], [11.813, 4.537, 8.674], [8.932, 5.597, 10.477], [11.897, 2.716, 12.319], [4.662, 1.201, 12.98], [3.776, 6.163, 6.681], [8.334, 3.288, 14.257], [0.851, 14.829, 14.65], [0.624, 4.013, 14.171], [14.044, 2.128, 7.131], [7.286, 1.952, 3.334], [7.73, 10.616, 8.685], [12.722, 14.771, 9.427], [1.702, 6.002, 2.973], [12.914, 6.966, 12.238], [5.937, 12.712, 10.932], [10.09, 12.136, 11.973], [11.347, 12.741, 8.183], [12.057, 5.009, 0.819], [1.224, 2.058, 10.85], [7.594, 14.068, 0.133], [11.029, 0.871, 1.365], [8.13, 6.083, 2.745], [12.914, 13.806, 4.744], [1.45, 12.971, 2.899], [13.389, 10.367, 13.759], [7.813, 4.756, 6.73], [14.544, 2.146, 2.797], [6.115, 0.979, 7.103], [3.684, 0.462, 1.651], [14.582, 7.67, 8.195], [4.719, 4.316, 1.031], [5.503, 6.612, 12.133], [3.363, 13.582, 6.337], [9.915, 0.854, 6.093], [4.855, 3.638, 9.261], [10.838, 7.898, 6.106], [3.992, 9.728, 8.635], [11.311, 3.612, 4.702], [8.725, 1.798, 10.154], [13.486, 14.4, 13.2], [10.096, 11.551, 5.159], [10.566, 8.629, 9.401], [4.228, 12.236, 14.898], [1.656, 6.094, 10.395], [10.555, 11.739, 1.106], [0.744, 11.749, 7.31], [9.193, 8.114, 14.054], [14.367, 9.31, 4.49], [2.069, 13.25, 10.758], [6.714, 13.019, 4.091], [6.722, 8.557, 5.395]]}}, "structure_relaxed_by_dft": {"cubic_cell_side_angstrom": 15.113, "positions_angstrom": {"Ga": [[2.277, 0.316, 12.678], [8.498, 2.391, 7.755], [9.625, 10.267, 2.986], [11.76, 11.107, 10.222], [8.857, 9.825, 6.557], [10.521, 5.361, 6.655], [14.5, 13.481, 10.978], [12.723, 7.008, 9.696], [5.765, 13.931, 13.493]], "Ge": [[1.249, 11.357, 4.883], [8.737, 13.081, 9.887], [13.255, 2.678, 15.09], [2.152, 3.304, 2.445], [6.037, 1.692, 0.831]], "Sb": [[9.784, 0.834, 14.067], [1.159, 11.112, 14.039], [3.243, 4.119, 11.636], [8.008, 13.991, 6.766], [5.969, 4.476, 3.496], [9.93, 3.605, 2.123], [0.148, 0.359, 5.034], [2.767, 0.386, 8.917], [4.908, 8.467, 0.903], [13.942, 4.798, 3.95], [13.882, 13.236, 2.054], [4.835, 0.395, 4.408], [8.01, 8.116, 11.582], [13.597, 10.062, 7.034], [13.422, 10.333, 1.613], [5.178, 10.121, 13.651], [6.758, 6.392, 0.019], [2.674, 9.185, 12.426], [14.633, 4.627, 11.846], [2.347, 8.679, 6.828], [8.457, 11.01, 14.573], [5.481, 0.703, 10.1], [0.431, 6.983, 0.518], [7.109, 3.865, 11.516], [5.345, 11.455, 6.31], [5.954, 7.698, 8.068], [10.782, 5.165, 13.267]], "Te": [[1.282, 9.771, 1.397], [3.59, 10.108, 4.461], [2.685, 2.977, 5.172], [14.344, 10.922, 10.527], [11.003, 8.053, 3.383], [0.399, 4.146, 6.407], [2.905, 7.016, 14.23], [7.161, 10.374, 1.996], [12.195, 4.687, 8.586], [9.118, 5.644, 10.617], [12.063, 2.754, 12.548], [4.678, 1.236, 13.154], [3.828, 6.267, 6.876], [8.454, 3.336, 14.5], [0.819, 14.941, 14.757], [0.643, 4.09, 14.389], [14.19, 1.739, 7.333], [7.369, 2.004, 3.321], [7.844, 10.65, 8.809], [12.792, 14.86, 9.468], [1.619, 6.087, 2.927], [13.117, 6.97, 12.356], [6.11, 12.947, 11.08], [10.256, 12.285, 12.019], [11.523, 12.778, 8.149], [12.18, 5.096, 0.886], [1.312, 2.072, 10.946], [7.676, 14.287, 0.147], [11.12, 0.924, 1.432], [8.117, 6.147, 2.676], [13.009, 13.789, 4.705], [1.434, 13.129, 2.945], [13.507, 10.417, 13.903], [7.975, 4.794, 6.851], [14.559, 2.273, 2.838], [6.21, 1.074, 7.304], [3.696, 0.477, 1.825], [14.792, 7.752, 8.223], [4.718, 4.311, 0.907], [5.607, 6.745, 12.16], [3.433, 13.675, 6.496], [9.95, 0.831, 6.2], [5.0, 3.72, 9.412], [10.929, 8.029, 6.217], [4.151, 9.878, 8.701], [11.401, 3.619, 4.823], [8.883, 1.887, 10.316], [13.646, 14.592, 13.22], [9.918, 11.719, 5.154], [10.776, 8.727, 9.552], [4.214, 12.418, 15.004], [1.643, 6.105, 10.489], [10.709, 11.749, 1.085], [0.752, 11.794, 7.444], [9.204, 8.169, 14.222], [14.745, 9.296, 4.551], [2.105, 13.45, 10.835], [6.738, 13.353, 4.192], [6.799, 8.58, 5.495]]}}, "run_times": ["melt and quench on a learned NEP in LAMMPS, and an anneal on PET-MAD-S 1.6, 6 runs (100 atoms): 653 to 1,882 s each on 4 vCPUs (AMD EPYC, Intel Xeon).", "r²SCAN+rVV10 relaxation in VASP, 6 runs (100 atoms): 705 to 2,115 s each on 16 vCPUs (AMD EPYC, Intel Xeon).", "r²SCAN response to a field in VASP (100 atoms): 4,681 s on 16 vCPUs (AMD EPYC).", "r²SCAN+rVV10 elastic constants in VASP, 6 runs (100 atoms): 718 to 1,499 s each on 16 vCPUs (AMD EPYC, Intel Xeon).", "HSE06 levels in VASP, 4 runs (100 atoms): 208 to 290 s each on 16 vCPUs (AMD EPYC, Intel Xeon).", "r²SCAN optical spectrum in VASP, 4 runs (100 atoms): 445 to 686 s each on 16 vCPUs (AMD EPYC, Intel Xeon).", "r²SCAN response to a field in VASP, with no result, 3 runs: 78 to 6,171 s each on 16 vCPUs (Intel Xeon)."]}